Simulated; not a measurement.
{"formula": "La4Pd2Ag5", "space_group": "P2/m", "property": "Bader charges", "method": {"name": "r²SCAN, with Bader's analysis of the density", "program": "our DFT code", "known_error": "In our tests on over 100 crystals, our DFT code's and VASP's mean charges of an element differed by 0.01 e in the median, and by about 0.3 e at most, in perchlorates, where our DFT code's match a calculation with all the electrons."}, "notes": ["Sites are numbered by element in the order of the structure's list, and are given only where an element's atoms differ by 0.05 e or more.", "A Bader charge is not an oxidation state: in a salt it's usually smaller, and in an alloy it also counts how the atoms share the space.", "Our own script averages the atoms' charges, and gives any maximum of the density on a bond between two like atoms of a non-metal or metalloid to those atoms.", "Electrons between the atoms, as in an electride, count as an atom's unless the density has a maximum there."], "values": {"mean_charges_e": {"La": 1.45, "Pd": -1.12, "Ag": -0.71}, "charges_of_unlike_sites_e": {"Ag1": -0.55, "Ag2": -0.77, "Ag3": -0.74}, "mean_basin_volumes_Å3": {"La": 23.3, "Pd": 23.5, "Ag": 26.9}}, "structure": {"cell": {"a": 7.491, "b": 3.99, "c": 9.215, "beta": 94.67}, "sites": [["La", "2m", 0.2556, 0, 0.5725], ["La", "2m", 0.3067, 0, 0.1381], ["Pd", "2n", 0.4279, 0.5, 0.3564], ["Ag", "1b", 0, 0.5, 0], ["Ag", "2n", 0.0453, 0.5, 0.3164], ["Ag", "2n", 0.3227, 0.5, 0.8589]], "relaxed_in": "r²SCAN", "starting_structure": "a calculated one from the Alexandria database"}, "ground_state": {"method": "r²SCAN", "program": "our DFT code", "energy_above_hull_meV_per_atom": 62, "magnetic_order": "none"}, "run_times": {"this_property": ["Our DFT code, r²SCAN single point with Bader charges (11 atoms, 320 k-points): 18 s on 16 vCPUs (AMD EPYC)."]}}